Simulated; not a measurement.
{"formula": "K2TiSnO4", "space_group": "Pmmn", "property": "spin–orbit splittings at the band edges", "method": {"name": "r²SCAN with spin–orbit coupling", "program": "dft", "known_error": "In our tests on 11 semiconductors with no atom heavier than tellurium, r²SCAN's split-off energies were typically 5% under the measured ones (in Carrier and Wei, arXiv:cond-mat/0403409), while its gaps are usually too narrow, and its spin splittings have had only one test against measurement (Sakano et al., arXiv:1205.3005)."}, "notes": ["The bands, and so the gap, were made self-consistent with spin–orbit coupling, with no atom moved.", "The crystal has an inversion, which with time reversal keeps every level twofold, so no band's spins are split.", "Coordinates of k are in the reciprocal axes of the conventional cell.", "The remaining notes are on the crystal's structure and ground state.", "The gap in r²SCAN is typically 20 to 30% too narrow, by our tests."], "structure": {"origin_choice": 2, "cell": {"a": 5.865, "b": 7.889, "c": 6.126}, "sites": [["K", "4e", 0.25, 0.5131, 0.2407], ["Ti", "2a", 0.25, 0.25, 0.6462], ["Sn", "2b", 0.25, 0.75, 0.7705], ["O", "4e", 0.25, 0.0555, 0.7976], ["O", "4f", 0.5028, 0.25, 0.4662]], "relaxed_in": "r²SCAN", "starting_structure": "a calculated one from the Alexandria database"}, "values": {"r²SCAN_gap_without_the_coupling_eV": 2.94, "r²SCAN_gap_with_the_coupling_eV": 2.93, "valence_top_at": "zone-boundary point k = (0, 0, 0.5)", "conduction_bottom_at": "zone-boundary point k = (0.5, 0.5, 0)", "valence_spin_splitting_meV": 0, "valence_spin_splitting_coefficient_α_eV_Å": 0, "conduction_spin_splitting_meV": 0, "conduction_spin_splitting_coefficient_α_eV_Å": 0}, "ground_state": {"method": "r²SCAN", "program": "dft", "energy_above_hull_meV_per_atom": 52, "magnetic_order": "none"}, "notes_on_the_results": {"notes": ["Without the coupling, neither edge is a threefold level that lies clear of the other bands, so no split-off energy is given."]}, "run_times": {"this_property": ["r²SCAN+SOC single point with band energies (16 atoms, 36 k-points, with a search for the band edges over many further k-points): 17 s on 16 vCPUs (Intel Xeon)."]}}